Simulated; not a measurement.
{"formula": "ZnInGaO4", "crystal": "ordered InGaZnO4", "space_group": "R3m", "property": "how much a point defect lowers the lattice thermal conductivity", "of": {"defect": "Hf on Zn's site", "site": "3a (0, 0, -0.0004)", "charge": 2, "unpaired_electrons": 0, "guest's_distance_from_that_site_in_r²SCAN_Å": 0.05, "masses_amu": {"Hf": 178.5, "Zn": 65.4}, "1e20_per_cm3_as_percent_of_the_atoms": 0.12}, "series": ["Defects on Zn's site in ordered InGaZnO4, at a charge of +2, as scatterers of heat", "Hf on Zn's site in ordered InGaZnO4, at each charge, as a scatterer of heat", "Hf on Zn's site in different crystals, at a charge of +2, as a scatterer of heat"], "method": {"programs": "VASP 6.6.1 for the forces, phono3py 4.13 for three-phonon scattering and the Boltzmann equation, FourPhonon 1.3 for four-phonon scattering, and our own scripts for the sum over the three lowest branches, isotope scattering (by Tamura's formula), relaxations, force constants and T-matrix", "steps": ["The defect's spin and starting structure were taken from a separate search of ours in VASP, among several structures. By that search's energies in r²SCAN, set against HSE06's band edges, this is its stable charge for Fermi levels from 0 to 2.92 eV above the valence-band top, in a gap of 3.03 eV.", "It was relaxed in r²SCAN in supercells of 63 and 175 sites, and from r²SCAN's structure in HSE06 and in PBEsol in 63, each at that method's own lattice constants, in a uniform background charge. Its distances and stretching constants are given for the large supercell in r²SCAN, and for the small one in the other two.", "In each of those, force constants were calculated for the guest and its first neighbours, and for any far-moved or spin-bearing atoms and their neighbours, by moves of ±0.02 Å, with symmetry used for equivalent atoms. In r²SCAN's small supercell that was done for the nearest 15 atoms, out to about the second neighbours, and every method takes the outer ones' part from there. HSE06 and PBEsol take the change from the small supercell to the large one from r²SCAN. Further out, to about 9 Å, the change in the force constants comes from the defect's strain and the pure crystal's third-order constants.", "Each phonon's rate of scattering is the T-matrix's, which holds to all orders for one defect in an endless crystal (after Mingo and others, 2010). It's averaged over the defect's orientations, multiplied by the concentration, and added to the phonon's other rates. A rate that is given for a frequency is a weighted mean over the phonons within about 12% of it, each scaled to it as the fourth power (or within about 20% and as the square, for the pure crystal's). So near a sharp resonance it can be far from the rate at that very frequency. Mass and bonds interfere, so their separate parts don't add up to the whole. A resonance here is a frequency at which one scattering channel's phase shift rises through an odd multiple of π/2, where that channel scatters as strongly as it can. It may be sharp or very broad, and is counted only if the shift goes on by at least 0.1π before it falls back. The shifts are found with the crystal's spectrum smoothed over about 0.2% of its highest frequency, so a resonance that needs a sharper feature of that spectrum, such as a flat band's edge, isn't counted. In 200 tests on coarser grids of frequencies and wavevectors, 96% gave the same result within 3%. In the others the lowest resonance moved by up to 60%, or was found on only one grid.", "The pure crystal was relaxed in each method, at 0 K and with no thermal expansion. HSE06's was relaxed in r²SCAN with the hybrid's change in the forces and stress added, as found in a supercell of 63 atoms.", "Its harmonic force constants come from moving each atom by ±0.02 Å, in r²SCAN in a supercell of 224 atoms. HSE06's and PBEsol's are those, plus the method's own difference from r²SCAN in 63 atoms. Each supercell has one k-point, away from Γ, and a cutoff of 420 eV. The dipoles' long-range part has VASP's Born charges in PBEsol, and the electronic permittivity in r²SCAN from our DFT code. It's multiplied by 1.07 in HSE06 and 0.89 in PBEsol, as fitted to their distant force constants.", "Its third- and fourth-order constants were fitted to the forces in small, randomly shaken supercells, in r²SCAN and in PBEsol. HSE06 has no fit of its own. It takes r²SCAN's, with the third order multiplied by 0.97, the ratio of the two methods' cubic forces in one shaken supercell.", "The conductivity is the lattice's alone, with three-phonon, four-phonon and natural isotope scattering, and is a mean over directions unless one is named. Relaxation times were summed over a mesh of 4,761 wavevectors, except in the three lowest branches, which our own script summed over 6,000 distinct ones that crowd towards Γ. There the three- and four-phonon rates are interpolated, with the three-phonon ones near Γ calculated on meshes two and four times as fine. For longer waves than were calculated, both are taken to fall as the square of the frequency. What the full solution of the Boltzmann equation adds to the relaxation times' result was taken from a mesh of 729 wavevectors, and the tunnelling between branches was added."], "known_error": "This method missed our pass mark against measurements at 300 K. For 11 impurities that give few free carriers, r²SCAN's added thermal resistivity is typically off by a factor of 1.6, either way, where the mark was 1.5. The worst three are off by 2.5 to 3, and the conductivity itself typically by 22%. Of 21 pairs of their samples that differ clearly, 15 are in the right order. A twelfth impurity gave no result. No oxide is in that check. It's much worse for dopants that give free carriers. For five in Si, 3C-SiC and GaN, the measured added resistivity is typically four times r²SCAN's, and can be far more, probably because the carriers' own scattering is left out. So these values aren't those of a crystal with that many free carriers. The change in the force constants is cut off beyond the nearest atoms, in every method alike. Against r²SCAN's own forces for a frozen sound wave, on ten dopants, that put the bonds' part of the scattering off by about 10% in the middle of the acoustic band, and by a typical factor of 1.5 (2.7 at worst) at the lowest frequencies tested, either way. Against published calculations of 12 defects, r²SCAN's added resistivity is within 40% for nine. For three shallow dopants it's about two to four times smaller than theirs, which we haven't explained."}, "results": {"r²SCAN": {"mean_conductivity_at_300_K_without_free_carriers_W_per_m_K": {"pure": 24.6, "1e17 per cm³": 24.6, "1e18 per cm³": 24.5, "1e19 per cm³": 23.8, "1e20 per cm³": 19.6, "1e21 per cm³": 11.3}, "defects_per_cm3_that_lower_it_by": {"a tenth": 3.6e+19, "half": 7.5e+20}, "with_1e20_defects_per_cm3": {"fall_at_300_K_percent": 20, "added_thermal_resistivity_at_300_K_m_K_per_kW": 10, "conductivity_at_300_K_with_part_of_the_scattering_W_per_m_K": {"the change of mass alone": 19.6, "the change of the bonds alone": 22.4}, "other_conductivities_W_per_m_K": {"across c, at 300 K": {"pure": 27.8, "with_defects": 21.6}, "along c, at 300 K": {"pure": 18.2, "with_defects": 15.6}, "at 200 K": {"pure": 43.5, "with_defects": 31.1}, "at 400 K": {"pure": 17.2, "with_defects": 14.5}, "at 600 K": {"pure": 10.6, "with_defects": 9.47}, "with boundaries that limit free paths to 20 nm, at 300 K": {"pure": 5.76, "with_defects": 4.9}, "with boundaries that limit free paths to 100 nm, at 300 K": {"pure": 10.4, "with_defects": 8.05}, "with boundaries that limit free paths to 1000 nm, at 300 K": {"pure": 17.0, "with_defects": 12.7}}, "below_which_half_of_the_heat_is_carried_by_relaxation_times_at_300_K": {"frequency_THz": {"pure": 1.7}, "free_path_nm": {"pure": 180}}, "mean_scattering_rates_of_phonons_at_300_K_per_ns": {"0.5 THz": {"by_the_defects": 0.025, "by_their_mass_alone": 0.017, "by_their_bonds_alone": 0.0073, "in_the_pure_crystal": 1.8}, "1 THz": {"by_the_defects": 0.5, "by_their_mass_alone": 0.36, "by_their_bonds_alone": 0.14, "in_the_pure_crystal": 8.0}, "1.5 THz": {"by_the_defects": 3.8, "by_their_mass_alone": 3.4, "by_their_bonds_alone": 1.0, "in_the_pure_crystal": 21}, "2 THz": {"by_the_defects": 20, "by_their_mass_alone": 34, "by_their_bonds_alone": 6.7, "in_the_pure_crystal": 37}, "3 THz": {"by_the_defects": 65, "by_their_mass_alone": 43, "by_their_bonds_alone": 36, "in_the_pure_crystal": 130}, "4 THz": {"by_the_defects": 56, "by_their_mass_alone": 43, "by_their_bonds_alone": 31, "in_the_pure_crystal": 170}}}, "lowest_resonance": {"frequency_THz": 4.1}, "the_guest's_neighbours": [{"to": "3 O", "distance_Å": 1.97, "stretching_constant_eV_per_Å2": 16.1}, {"to": "1 O", "distance_Å": 1.98, "stretching_constant_eV_per_Å2": 14.4}, {"to": "1 O", "distance_Å": 2.31, "stretching_constant_eV_per_Å2": 1.0}], "Zn's_neighbours_in_the_pure_crystal": [{"to": "1 O", "distance_Å": 1.97, "stretching_constant_eV_per_Å2": 5.5}, {"to": "3 O", "distance_Å": 2.0, "stretching_constant_eV_per_Å2": 4.9}, {"to": "1 O", "distance_Å": 2.52, "stretching_constant_eV_per_Å2": -0.7}], "principal_stiffnesses_against_moving_that_atom_alone_eV_per_Å2": {"Hf": [29.9, 32.6, 32.6], "Zn in the pure crystal": [10.4, 10.4, 11.0]}}, "HSE06": {"mean_conductivity_at_300_K_without_free_carriers_W_per_m_K": {"pure": 25.5, "1e17 per cm³": 25.5, "1e18 per cm³": 25.4, "1e19 per cm³": 24.6, "1e20 per cm³": 20.2, "1e21 per cm³": 11.8}, "defects_per_cm3_that_lower_it_by": {"a tenth": 3.5e+19, "half": 7.6e+20}, "with_1e20_defects_per_cm3": {"fall_at_300_K_percent": 21, "added_thermal_resistivity_at_300_K_m_K_per_kW": 10, "conductivity_at_300_K_with_part_of_the_scattering_W_per_m_K": {"the change of mass alone": 20.2, "the change of the bonds alone": 23.1}, "other_conductivities_W_per_m_K": {"across c, at 300 K": {"pure": 28.7, "with_defects": 22.2}, "along c, at 300 K": {"pure": 19.1, "with_defects": 16.3}, "at 200 K": {"pure": 44.8, "with_defects": 31.9}, "at 400 K": {"pure": 17.8, "with_defects": 14.9}, "at 600 K": {"pure": 11.0, "with_defects": 9.78}, "with boundaries that limit free paths to 20 nm, at 300 K": {"pure": 5.88, "with_defects": 4.97}, "with boundaries that limit free paths to 100 nm, at 300 K": {"pure": 10.7, "with_defects": 8.19}, "with boundaries that limit free paths to 1000 nm, at 300 K": {"pure": 17.4, "with_defects": 12.9}}, "below_which_half_of_the_heat_is_carried_by_relaxation_times_at_300_K": {"frequency_THz": {"pure": 1.7}, "free_path_nm": {"pure": 180}}, "mean_scattering_rates_of_phonons_at_300_K_per_ns": {"0.5 THz": {"by_the_defects": 0.023, "by_their_mass_alone": 0.016, "by_their_bonds_alone": 0.0074, "in_the_pure_crystal": 1.7}, "1 THz": {"by_the_defects": 0.45, "by_their_mass_alone": 0.33, "by_their_bonds_alone": 0.14, "in_the_pure_crystal": 8.2}, "1.5 THz": {"by_the_defects": 3.3, "by_their_mass_alone": 2.9, "by_their_bonds_alone": 1.0, "in_the_pure_crystal": 20}, "2 THz": {"by_the_defects": 17, "by_their_mass_alone": 25, "by_their_bonds_alone": 6.5, "in_the_pure_crystal": 35}, "3 THz": {"by_the_defects": 67, "by_their_mass_alone": 40, "by_their_bonds_alone": 42, "in_the_pure_crystal": 120}, "4 THz": {"by_the_defects": 59, "by_their_mass_alone": 46, "by_their_bonds_alone": 30, "in_the_pure_crystal": 170}}}, "lowest_resonance": {"frequency_THz": 4.0}, "the_guest's_neighbours": [{"to": "3 O", "distance_Å": 1.97, "stretching_constant_eV_per_Å2": 16.4}, {"to": "1 O", "distance_Å": 1.98, "stretching_constant_eV_per_Å2": 13.6}, {"to": "1 O", "distance_Å": 2.3, "stretching_constant_eV_per_Å2": 0.7}], "Zn's_neighbours_in_the_pure_crystal": [{"to": "1 O", "distance_Å": 1.98, "stretching_constant_eV_per_Å2": 5.2}, {"to": "3 O", "distance_Å": 2.0, "stretching_constant_eV_per_Å2": 4.9}, {"to": "1 O", "distance_Å": 2.54, "stretching_constant_eV_per_Å2": -0.8}], "principal_stiffnesses_against_moving_that_atom_alone_eV_per_Å2": {"Hf": [29.6, 33.9, 33.9], "Zn in the pure crystal": [10.7, 10.7, 10.9]}}, "PBEsol": {"mean_conductivity_at_300_K_without_free_carriers_W_per_m_K": {"pure": 23.3, "1e17 per cm³": 23.3, "1e18 per cm³": 23.2, "1e19 per cm³": 22.6, "1e20 per cm³": 18.6, "1e21 per cm³": 10.8}, "defects_per_cm3_that_lower_it_by": {"a tenth": 3.7e+19, "half": 7.7e+20}, "with_1e20_defects_per_cm3": {"fall_at_300_K_percent": 20, "added_thermal_resistivity_at_300_K_m_K_per_kW": 11, "conductivity_at_300_K_with_part_of_the_scattering_W_per_m_K": {"the change of mass alone": 18.6, "the change of the bonds alone": 21.2}, "other_conductivities_W_per_m_K": {"across c, at 300 K": {"pure": 26.2, "with_defects": 20.5}, "along c, at 300 K": {"pure": 17.5, "with_defects": 15.0}, "at 200 K": {"pure": 41.0, "with_defects": 29.5}, "at 400 K": {"pure": 16.3, "with_defects": 13.8}, "at 600 K": {"pure": 10.2, "with_defects": 9.1}, "with boundaries that limit free paths to 20 nm, at 300 K": {"pure": 5.48, "with_defects": 4.68}, "with boundaries that limit free paths to 100 nm, at 300 K": {"pure": 9.81, "with_defects": 7.66}, "with boundaries that limit free paths to 1000 nm, at 300 K": {"pure": 16.0, "with_defects": 12.1}}, "below_which_half_of_the_heat_is_carried_by_relaxation_times_at_300_K": {"frequency_THz": {"pure": 1.6}, "free_path_nm": {"pure": 190}}, "mean_scattering_rates_of_phonons_at_300_K_per_ns": {"0.5 THz": {"by_the_defects": 0.028, "by_their_mass_alone": 0.019, "by_their_bonds_alone": 0.0093, "in_the_pure_crystal": 1.9}, "1 THz": {"by_the_defects": 0.58, "by_their_mass_alone": 0.41, "by_their_bonds_alone": 0.18, "in_the_pure_crystal": 8.4}, "1.5 THz": {"by_the_defects": 4.4, "by_their_mass_alone": 3.8, "by_their_bonds_alone": 1.2, "in_the_pure_crystal": 22}, "2 THz": {"by_the_defects": 26, "by_their_mass_alone": 48, "by_their_bonds_alone": 7.8, "in_the_pure_crystal": 40}, "3 THz": {"by_the_defects": 63, "by_their_mass_alone": 52, "by_their_bonds_alone": 25, "in_the_pure_crystal": 120}, "4 THz": {"by_the_defects": 54, "by_their_mass_alone": 34, "by_their_bonds_alone": 34, "in_the_pure_crystal": 190}}}, "lowest_resonance": {"frequency_THz": 2.5}, "the_guest's_neighbours": [{"to": "3 O", "distance_Å": 1.98, "stretching_constant_eV_per_Å2": 15.6}, {"to": "1 O", "distance_Å": 1.98, "stretching_constant_eV_per_Å2": 13.6}, {"to": "1 O", "distance_Å": 2.3, "stretching_constant_eV_per_Å2": 1.1}], "Zn's_neighbours_in_the_pure_crystal": [{"to": "1 O", "distance_Å": 1.97, "stretching_constant_eV_per_Å2": 5.4}, {"to": "3 O", "distance_Å": 2.0, "stretching_constant_eV_per_Å2": 4.7}, {"to": "1 O", "distance_Å": 2.52, "stretching_constant_eV_per_Å2": -0.7}], "principal_stiffnesses_against_moving_that_atom_alone_eV_per_Å2": {"Hf": [28.8, 31.1, 31.3], "Zn in the pure crystal": [10.0, 10.0, 10.5]}}}, "agreement": "At 300 K, 1e20 of these defects per cm³ lower the mean conductivity by 20% in r²SCAN, 21% in HSE06 and 20% in PBEsol. So the methods agree closely on the added resistivity, whose largest value is 1.05 times the smallest. Beside that of the Zn that it replaces, the guest's mean stiffness is 198% higher in r²SCAN, 201% higher in HSE06 and 199% higher in PBEsol. In every method the change of mass alone scatters more than that of the bonds. The lowest resonance is at 4.1 THz in r²SCAN, 4.0 THz in HSE06 and 2.5 THz in PBEsol.", "structure": {"host": {"cell_in_Å": {"r²SCAN": {"a": 3.317, "c": 25.809}, "HSE06": {"a": 3.313, "c": 25.837}, "PBEsol": {"a": 3.317, "c": 25.791}}, "sites_in_r²SCAN": [["Zn", "3a", 0.0, 0.0, -0.0004], ["In", "3a", 0.0, 0.0, 0.2153], ["Ga", "3a", 0.0, 0.0, 0.4313], ["O", "3a", 0.0, 0.0, 0.0973], ["O", "3a", 0.0, 0.0, 0.3548], ["O", "3a", 0.0, 0.0, 0.507], ["O", "3a", 0.0, 0.0, 0.9232]], "starting_structure": "a calculated one from the Materials Project"}, "the_guest's_place_in_r²SCAN_as_fractions_of_the_cell": [0.0, 0.0, 0.001], "nearby_atoms_in_r²SCAN_in_Å_from_the_guest_with_x_along_a_and_y_in_the_plane_of_a_and_b": [["Hf", 0.0, 0.0, 0.0], ["O", -1.66, -0.96, 0.46], ["O", 0.0, 1.92, 0.46], ["O", 1.66, -0.96, 0.46], ["O", 0.0, 0.0, -1.98], ["O", 0.0, 0.0, 2.31], ["Ga", -1.69, -0.98, 2.58], ["Ga", 0.0, 1.95, 2.58], ["Ga", 1.69, -0.98, 2.58], ["Zn", 1.69, -2.97, -0.08], ["Zn", 1.72, 2.95, -0.08], ["Zn", -1.72, 2.95, -0.08], ["Zn", 3.42, 0.02, -0.08], ["Zn", -3.42, 0.02, -0.08], ["Zn", -1.69, -2.97, -0.08]]}, "notes": {"on all the methods": ["These values are for this defect alone, spread at random, with no clusters or precipitates. The higher concentrations may be far more than the crystal can dissolve.", "A charged defect comes with free carriers or with other defects that balance its charge, and their own scattering is left out, as is any heat that carriers conduct. For a shallow dopant, the free carriers can scatter more than the dopant does.", "The charge's pull on the ions is included only within the supercell. In 16 tests in r²SCAN, carrying it on to 11 Å by Coulomb's law typically raised the added resistivity by about 10% (from −4 to +21%), so it's probably a little low here, unless other charges screen that pull. The rates at the lowest frequencies typically rose by half, and at most nearly threefold, while some others fell. In 56 more tests it moved the lowest resonance by over 10% in about a tenth, and at most by a factor of two.", "In r²SCAN the defect has less symmetry in the small supercell than in the large one. So where HSE06 and PBEsol split neighbours or stiffnesses that are alike in r²SCAN, that's probably their small supercell's doing.", "Spin–orbit coupling is left out.", "In r²SCAN, the added resistivity at 1e20 per cm³ changes by 0.12% without the finest mesh of wavevectors, by relaxation times, and by 2.1% if the second neighbours' own force constants come from the strain alone.", "The real material's atoms are disordered, which scatters phonons strongly. This ordered model conducts much better, so a defect lowers its conductivity by a larger share.", "The pure crystal's own force constants and scattering rates were calculated once beforehand, in 1,491 core-hours, which the runs below leave out.", "VASP prints its BRMIX warning once in a charged cell's first, rough run, since that starts from neutral atoms' density. That one is harmless."]}, "run_times": ["r²SCAN relaxation in VASP (63 atoms): 751 s on 16 vCPUs (Intel Xeon).", "r²SCAN force constants in VASP, 2 runs (63 atoms): 2,477 to 2,722 s each on 16 vCPUs (AMD EPYC, Intel Xeon).", "the change in the force constants, and the supercell's stability, 4 runs: 1 to 2 s each on 4 vCPUs (AMD EPYC, Intel Xeon).", "r²SCAN relaxation in VASP (175 atoms): 1,657 s on 32 vCPUs (Intel Xeon).", "r²SCAN force constants in VASP, 4 runs (175 atoms): 1,590 to 3,922 s each on 32 vCPUs (AMD EPYC, Intel Xeon).", "the T-matrix, and the Boltzmann equation in phono3py, 3 runs: 207 to 233 s each on 16 vCPUs (AMD EPYC, Intel Xeon).", "the scattering's phase shifts, for any resonances, 3 runs: 78 to 79 s each on 16 vCPUs (AMD EPYC, Intel Xeon).", "HSE06 relaxation in VASP (63 atoms): 1,252 s on 16 vCPUs (AMD EPYC).", "HSE06 force constants in VASP, 5 runs (63 atoms): 1,748 to 2,661 s each on 16 vCPUs (AMD EPYC, Intel Xeon).", "PBEsol relaxation in VASP (63 atoms): 183 s on 16 vCPUs (AMD EPYC).", "PBEsol force constants in VASP (63 atoms): 1,129 s on 16 vCPUs (AMD EPYC)."]}